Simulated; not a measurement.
{"material": "amorphous SiO₂/largely crystalline HfO₂ with an oxide layer of 75% Ca and 25% W", "family": "dipole layers between amorphous silica and largely crystalline hafnia", "design": {"dopant": "W", "codopant": "Ca", "share": 75}, "added_cations_1e14_per_cm2": {"Ca": 5.44, "W": 1.81}, "method": "Learned potentials made this structure. NEP89 quenched the two films, and PET-MAD relaxed them, and then, with every mass set to 25 u, melted the middle of the stack at 5000 K, held it at 3200 K for 4.5 ps, cooled it to 1400 K in 9 ps and then to 100 K, and relaxed it. r²SCAN at 500 eV (PAW, Γ point, dipole correction) then relaxed it for up to 12 steps, towards 0.12 eV/Å. Atoms tagged 0 stayed where the potentials put them, and those tagged 2 moved as one body. The undoped stacks' and crystalline oxides' values were calculated beforehand in the DFT code, with the same PAW files. A threshold shift is the vacuum step of a blank, which is the same stack with a layer of HfO₂, less this stack's.", "check_against_measurements": "This method missed its check: for six elements, differences between mean shifts were 0.32 V off, where 0.25 was allowed and predicting no change gives 0.44. That supports a large change's direction, and not its size. The other quantities are unchecked. No measured shift was compared for Ca. No measured shift was compared for W.", "limits": "There is no silicon channel, gate metal or fixed charge, and the layer was put at the interface by hand. The potentials have no explicit long-range electrostatics. PET-MAD's energies favour large dipoles more than r²SCAN's do, so it probably exaggerates differences between layers. The slab's free faces can set its gap. The melt's height is fixed by an assumed volume for each oxide, which the added thickness mostly repeats.", "note": "This is one small glass. Its step scatters from glass to glass by 0.6 to 1.2 V, depending on the layer, so only the mean of many is a prediction. A state's shares are as the DFT code divides it among the atoms, and another division would give other shares.", "zero_of_the_shifts": "The blank only adds HfO₂ to HfO₂, which should shift nothing, yet its vacuum step lies 0.26 ± 0.05 V from that of the stack with no layer, for an unknown cause. So the zero of these shifts is unsure by about that much, and those from the blank were mostly more negative than the measured ones.", "threshold_shift_of_all_cells_V": {"mean": -0.67, "standard_error": 0.084, "cells": 128, "mean_from_the_stack_with_no_layer": -0.406}, "r2SCAN": {"vacuum_step_hafnia_less_silica_eV": -1.732, "slab_gap_eV": 3.026, "highest_filled_state_shares": {"O": 0.94, "Si": 0.04, "Hf": 0.0, "W": 0.0, "Ca": 0.02}, "lowest_empty_state_shares": {"O": 0.41, "Si": 0.0, "Hf": 0.03, "W": 0.53, "Ca": 0.03}, "threshold_shift_V": 0.561, "largest_force_left_eV_per_angstrom": 0.058, "dopants": {"Ca": {"effective_coordination_number": 4.13, "oxygen_bond_angstrom": 2.309, "share_of_its_oxygens_on_Si": 0.47, "share_of_its_oxygens_on_Hf": 0.32}, "W": {"effective_coordination_number": 3.85, "oxygen_bond_angstrom": 1.795, "share_of_its_oxygens_on_Si": 0.0, "share_of_its_oxygens_on_Hf": 0.43}}, "Si_O_Si_bridges": 45, "oxygens_on_one_Si": 6, "O_O_bonds": 0}, "structure_from_the_learned_potentials": {"cell_angstrom": [10.5, 10.5, 29.0], "elements": "O O O O O Si Si O O O O O O O Si O O Si O O O Si Si Si Si O O Si O O O Si O Si O O O O O O O Si O O O Si O Si O O Si Si O O Si O Si O O Si Si O O O Si O Si O O Si O Si Hf Hf Hf Hf Hf O O O O Hf O O Hf O Hf Hf Hf O O O O Hf O Hf O O O O O O O O O O O O O O O Hf Hf O Hf O Hf O O O Hf O Hf O O O O Hf O Hf O Hf Hf Hf O O O O O O O O O Hf O O W W O O O O Ca O O O Ca Ca Ca O O Ca O Ca", "tags": "11101111001111100001111010001011000001101101100001000001001011000110000121212121212221212211122211122221221121121221221211112211111121221221221111111111111111111111", "positions_angstrom": [[2.289, 9.661, 13.245], [2.404, 7.754, 10.646], [1.87, 4.286, 10.021], [6.349, 4.383, 5.756], [6.966, 8.934, 9.277], [3.548, 7.093, 11.698], [2.214, 4.66, 11.536], [5.036, 7.633, 11.354], [3.03, 7.819, 6.108], [0.044, 4.913, 8.486], [10.396, 0.352, 9.868], [7.845, 3.665, 12.277], [10.138, 9.624, 12.237], [6.032, 5.174, 11.515], [2.392, 0.135, 11.991], [4.617, 9.996, 6.276], [5.6, 1.878, 5.762], [1.66, 4.864, 8.542], [2.139, 3.711, 7.51], [7.456, 9.931, 11.555], [7.633, 7.308, 11.326], [6.353, 4.151, 12.728], [2.482, 8.915, 9.449], [7.954, 4.515, 6.02], [6.249, 6.606, 10.868], [3.749, 8.804, 8.457], [10.024, 2.492, 7.442], [2.183, 3.877, 5.889], [6.841, 2.541, 9.987], [4.959, 3.397, 7.835], [1.144, 1.205, 12.039], [8.173, 2.754, 10.963], [3.728, 3.622, 5.459], [8.817, 10.15, 6.156], [9.662, 0.844, 5.424], [1.021, 2.878, 5.294], [1.15, 9.013, 8.455], [5.507, 2.729, 12.476], [6.289, 6.443, 9.252], [2.187, 6.271, 7.947], [1.203, 5.327, 12.562], [4.118, 2.436, 11.722], [5.723, 0.973, 8.235], [9.407, 8.496, 9.908], [2.616, 10.197, 10.439], [6.803, 7.678, 8.307], [1.872, 5.429, 5.481], [10.202, 9.527, 8.938], [5.679, 7.827, 7.138], [3.805, 0.951, 12.336], [5.149, 3.364, 6.208], [10.038, 2.383, 5.814], [9.385, 9.998, 7.657], [8.171, 4.303, 7.635], [5.798, 0.552, 6.652], [4.277, 2.389, 10.123], [9.48, 3.697, 8.384], [8.848, 3.365, 5.274], [8.97, 1.551, 11.688], [4.233, 8.568, 6.943], [7.928, 8.772, 10.619], [9.227, 3.364, 9.921], [7.244, 10.468, 6.273], [8.555, 5.945, 5.503], [9.135, 7.288, 6.223], [2.9, 3.351, 12.294], [5.505, 2.374, 9.034], [8.223, 7.359, 7.582], [0.26, 7.228, 6.4], [1.817, 6.752, 6.436], [8.934, 8.699, 5.421], [10.201, 0.515, 11.489], [1.038, 1.396, 23.29], [5.272, 4.876, 19.648], [3.632, 3.146, 22.205], [0.121, 8.342, 19.512], [8.88, 6.646, 22.182], [3.889, 3.209, 20.041], [2.516, 4.894, 21.91], [6.454, 6.716, 19.774], [7.761, 4.896, 21.897], [2.745, 3.306, 17.894], [5.003, 3.15, 23.678], [7.445, 10.14, 23.715], [6.297, 1.394, 23.301], [9.161, 10.172, 20.072], [3.633, 6.647, 22.202], [7.836, 3.204, 18.465], [8.878, 10.145, 22.181], [2.189, 3.143, 23.726], [5.906, 4.705, 14.133], [9.199, 6.651, 20.06], [1.501, 8.275, 17.952], [6.297, 4.895, 23.298], [10.247, 3.145, 23.657], [1.042, 4.893, 23.292], [9.207, 1.39, 17.966], [6.403, 3.154, 19.917], [5.883, 8.903, 14.825], [5.042, 1.402, 21.72], [5.043, 8.396, 21.718], [7.446, 6.646, 23.713], [2.188, 6.646, 23.719], [3.881, 10.106, 20.026], [7.762, 8.395, 21.894], [10.289, 1.399, 21.7], [1.51, 5.009, 17.922], [8.026, 10.204, 16.412], [10.29, 8.4, 21.702], [8.617, 8.372, 14.575], [3.658, 1.429, 18.156], [6.299, 8.393, 23.297], [7.946, 6.623, 18.417], [7.445, 3.147, 23.715], [1.041, 8.397, 23.29], [3.912, 6.632, 19.946], [3.63, 10.149, 22.201], [5.001, 10.149, 23.673], [10.125, 1.578, 15.16], [2.187, 10.146, 23.722], [2.751, 9.994, 18.102], [9.156, 8.355, 18.137], [5.144, 1.438, 19.602], [6.377, 10.136, 19.918], [10.248, 6.647, 23.656], [5.002, 6.647, 23.678], [9.17, 3.117, 20.052], [5.274, 8.421, 19.592], [3.29, 6.509, 16.116], [2.724, 6.65, 18.132], [2.562, 3.159, 15.929], [0.152, 4.904, 19.51], [8.879, 3.146, 22.182], [10.435, 1.402, 19.622], [2.514, 1.398, 21.907], [10.29, 4.894, 21.704], [6.667, 1.416, 18.144], [2.517, 8.399, 21.909], [5.04, 4.9, 21.719], [1.123, 10.32, 19.338], [10.246, 10.151, 23.655], [7.761, 1.395, 21.904], [4.114, 4.803, 17.971], [7.826, 10.184, 18.537], [4.053, 8.427, 17.983], [6.697, 8.566, 17.874], [8.505, 1.498, 15.792], [7.365, 8.495, 15.739], [1.202, 6.628, 19.79], [1.149, 2.923, 19.208], [9.175, 4.933, 18.175], [6.684, 4.875, 18.087], [5.543, 5.324, 16.158], [7.351, 6.749, 16.284], [7.986, 3.118, 16.342], [3.544, 5.551, 11.276], [6.167, 0.193, 12.955], [3.464, 8.529, 15.034], [0.708, 7.823, 12.598], [3.078, 7.188, 13.224], [2.583, 10.277, 16.178], [2.596, 5.066, 14.528], [7.459, 1.29, 14.411], [1.842, 1.275, 14.782]]}, "structure_after_r2SCAN": {"cell_angstrom": [10.5, 10.5, 29.0], "elements": "O O O O O Si Si O O O O O O O Si O O Si O O O Si Si Si Si O O Si O O O Si O Si O O O O O O O Si O O O Si O Si O O Si Si O O Si O Si O O Si Si O O O Si O Si O O Si O Si Hf Hf Hf Hf Hf O O O O Hf O O Hf O Hf Hf Hf O O O O Hf O Hf O O O O O O O O O O O O O O O Hf Hf O Hf O Hf O O O Hf O Hf O O O O Hf O Hf O Hf Hf Hf O O O O O O O O O Hf O O W W O O O O Ca O O O Ca Ca Ca O O Ca O Ca", "tags": "11101111001111100001111010001011000001101101100001000001001011000110000121212121212221212211122211122221221121121221221211112211111121221221221111111111111111111111", "positions_angstrom": [[2.363, 9.685, 13.069], [2.353, 7.877, 10.648], [1.854, 4.256, 10.02], [6.349, 4.383, 5.756], [6.964, 8.951, 9.256], [3.499, 7.171, 11.642], [2.213, 4.717, 11.514], [4.994, 7.712, 11.32], [3.03, 7.819, 6.108], [0.044, 4.913, 8.486], [10.401, 0.383, 9.821], [7.916, 3.778, 12.152], [10.204, 9.74, 12.203], [5.964, 5.267, 11.583], [2.452, 0.216, 11.87], [4.617, 9.996, 6.276], [5.6, 1.878, 5.762], [1.66, 4.864, 8.542], [2.139, 3.711, 7.51], [7.495, 10.006, 11.506], [7.592, 7.376, 11.345], [6.462, 4.218, 12.702], [2.484, 8.982, 9.424], [7.954, 4.515, 6.02], [6.209, 6.675, 10.882], [3.749, 8.804, 8.457], [10.024, 2.492, 7.442], [2.183, 3.877, 5.889], [6.872, 2.548, 9.959], [4.959, 3.397, 7.835], [1.219, 1.303, 11.916], [8.208, 2.777, 10.916], [3.728, 3.622, 5.459], [8.817, 10.15, 6.156], [9.662, 0.844, 5.424], [1.021, 2.878, 5.294], [1.15, 9.013, 8.455], [5.572, 2.813, 12.481], [6.287, 6.462, 9.273], [2.187, 6.271, 7.947], [1.197, 5.373, 12.541], [4.175, 2.542, 11.724], [5.723, 0.973, 8.235], [9.408, 8.512, 9.922], [2.7, 10.316, 10.32], [6.803, 7.678, 8.307], [1.872, 5.429, 5.481], [10.202, 9.527, 8.938], [5.679, 7.827, 7.138], [3.834, 1.057, 12.33], [5.149, 3.364, 6.208], [10.038, 2.383, 5.814], [9.385, 9.998, 7.657], [8.171, 4.303, 7.635], [5.798, 0.552, 6.652], [4.325, 2.456, 10.132], [9.48, 3.697, 8.384], [8.848, 3.365, 5.274], [8.997, 1.599, 11.678], [4.233, 8.568, 6.943], [7.921, 8.811, 10.599], [9.289, 3.342, 9.906], [7.244, 10.468, 6.273], [8.555, 5.945, 5.503], [9.135, 7.288, 6.223], [2.98, 3.467, 12.31], [5.524, 2.384, 9.02], [8.223, 7.359, 7.582], [0.26, 7.228, 6.4], [1.817, 6.752, 6.436], [8.934, 8.699, 5.421], [10.257, 0.606, 11.435], [1.497, 1.672, 22.969], [5.707, 5.144, 19.338], [4.092, 3.422, 21.884], [0.547, 8.641, 19.189], [9.34, 6.922, 21.86], [4.331, 3.475, 19.731], [2.975, 5.17, 21.588], [6.885, 6.988, 19.481], [8.22, 5.172, 21.576], [3.159, 3.562, 17.67], [5.462, 3.426, 23.357], [7.904, 10.416, 23.394], [6.756, 1.67, 22.98], [9.61, 10.436, 19.741], [4.092, 6.923, 21.881], [8.27, 3.501, 18.123], [9.338, 10.421, 21.86], [2.649, 3.419, 23.405], [6.231, 4.717, 14.159], [9.641, 6.924, 19.743], [1.924, 8.57, 17.655], [6.757, 5.171, 22.977], [10.707, 3.421, 23.336], [1.501, 5.169, 22.97], [9.653, 1.632, 17.625], [6.84, 3.41, 19.575], [6.319, 9.059, 14.564], [5.502, 1.678, 21.398], [5.502, 8.672, 21.397], [7.906, 6.922, 23.391], [2.647, 6.922, 23.397], [4.334, 10.377, 19.702], [8.221, 8.671, 21.573], [10.749, 1.675, 21.379], [1.905, 5.287, 17.621], [8.506, 10.396, 16.078], [10.75, 8.676, 21.381], [9.085, 8.443, 14.277], [4.128, 1.704, 17.845], [6.758, 8.669, 22.975], [8.359, 6.887, 18.12], [7.905, 3.423, 23.393], [1.501, 8.673, 22.968], [4.353, 6.916, 19.659], [4.09, 10.425, 21.88], [5.461, 10.425, 23.352], [10.447, 1.793, 14.752], [2.646, 10.422, 23.401], [3.202, 10.271, 17.78], [9.593, 8.611, 17.811], [5.612, 1.701, 19.269], [6.832, 10.42, 19.583], [10.708, 6.923, 23.335], [5.461, 6.923, 23.357], [9.597, 3.394, 19.721], [5.715, 8.697, 19.274], [3.601, 6.778, 15.893], [3.124, 6.93, 17.891], [2.815, 3.365, 15.752], [0.563, 5.189, 19.202], [9.338, 3.422, 21.861], [10.857, 1.677, 19.302], [2.974, 1.674, 21.586], [10.749, 5.17, 21.383], [7.13, 1.679, 17.768], [2.976, 8.675, 21.587], [5.5, 5.176, 21.398], [1.569, 10.631, 18.999], [10.705, 10.427, 23.334], [8.22, 1.671, 21.582], [4.5, 5.09, 17.703], [8.275, 10.438, 18.199], [4.482, 8.683, 17.674], [7.133, 8.813, 17.57], [8.886, 1.761, 15.517], [7.838, 8.698, 15.435], [1.625, 6.916, 19.492], [1.576, 3.207, 18.951], [9.6, 5.217, 17.857], [7.093, 5.156, 17.778], [5.801, 5.761, 15.915], [7.789, 6.975, 16.019], [8.512, 3.424, 16.043], [3.481, 5.657, 11.137], [6.326, 0.449, 12.901], [3.732, 8.724, 14.742], [0.645, 7.919, 12.622], [3.067, 7.21, 13.18], [3.03, 10.561, 15.868], [2.469, 5.325, 14.587], [7.7, 1.567, 14.253], [2.195, 1.571, 14.5]]}, "run_times": ["melt and quench of 2 cells with the learned potential PET-MAD, 64 runs (164 atoms): 2,000 to 4,723 s each on 4 vCPUs (AMD EPYC, Intel Xeon).", "r²SCAN relaxation, 128 runs (164 atoms): 108 to 701 s each on 16 vCPUs (AMD EPYC, Intel Xeon).", "HSE06 single point, 4 runs (164 atoms): 412 to 460 s each on 16 vCPUs (AMD EPYC)."]}